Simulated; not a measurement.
{"formula": "AgCdRhF6", "space_group": "P4_2nm", "property": "Bader charges", "method": {"name": "r²SCAN, with Bader's analysis of the density", "program": "our DFT code", "known_error": "In our tests on over 100 crystals, our DFT code's and VASP's mean charges of an element differed by 0.01 e in the median, and by about 0.3 e at most, in perchlorates, where our DFT code's match a calculation with all the electrons."}, "notes": ["A Bader charge is not an oxidation state: in a salt it's usually smaller, and in an alloy it also counts how the atoms share the space.", "Our own script averages the atoms' charges, and gives any maximum of the density on a bond between two like atoms of a non-metal or metalloid to those atoms.", "The remaining notes are on the crystal's structure and ground state.", "r²SCAN puts Cu's and Ag's filled d levels too high, so such a compound's gap is typically 1 to 2 eV too narrow, and can close."], "values": {"mean_charges_e": {"Ag": 0.84, "Cd": 1.54, "Rh": 1.67, "F": -0.68}, "mean_basin_volumes_Å3": {"Ag": 18.9, "Cd": 15.1, "Rh": 12.3, "F": 14.2}}, "structure": {"cell": {"a": 5.074, "c": 10.223}, "sites": [["Ag", "2a", 0, 0, 0], ["Cd", "2a", 0, 0, 0.3282], ["Rh", "2a", 0, 0, 0.6646], ["F", "4c", 0.176, 0.176, 0.5144], ["F", "4c", 0.1911, 0.1911, 0.8068], ["F", "4c", 0.2227, 0.2227, 0.1725]], "relaxed_in": "r²SCAN", "starting_structure": "a calculated one from the Alexandria database"}, "ground_state": {"method": "r²SCAN", "program": "our DFT code", "energy_above_hull_meV_per_atom": 34, "magnetic_order": "none"}, "run_times": {"this_property": ["Our DFT code, r²SCAN single point with Bader charges (18 atoms, 144 k-points): 45 s on 4 vCPUs (Intel Xeon)."]}}